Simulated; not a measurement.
{"formula": "Ag3TaS4", "space_group": "P-43m", "property": "point defect", "of": {"defect": "Ti on Ta's site"}, "method": {"name": "HSE06 supercell at one k-point, with the atoms held where r²SCAN+rVV10 left them after a search in PBEsol, and corrected for its size", "program": "VASP 6.6.1, with our DFT code for the band gap and the permittivities, and pydefect 0.10.1 for the correction"}, "notes": ["Charges from +3 to −1 were calculated, in a supercell of 48 atoms whose images lie 10.4 Å apart. There, at one mean-value k-point, away from Γ, VASP relaxed 15 defect structures with PBEsol, and then, with r²SCAN+rVV10, the best at each charge that the defect held. A relaxation stops, often at its first step in the second functional, once it is predicted to gain under 4 meV more in the first or 8 meV in the second, and that gain is counted. One that runs out of steps may have up to 50 meV left. The size correction (after Kumagai and Oba) uses a static permittivity of 4.9.", "Where Ti has a partly filled d or f shell, its levels are less sure, since its structures and spins come from semilocal functionals, and a hybrid too can misplace such a shell.", "Only the nearest neighbours are listed, so longer bonds may be left out.", "The remaining notes are on the crystal's structure and ground state.", "r²SCAN+rVV10 puts Cu's and Ag's filled d levels too high, so such a compound's gap is typically 0.6 to 1.1 eV too narrow, and can close."], "caution": "Some of these results are doubtful; see the notes after them.", "values": {"host_band_gap_eV": 2.78, "stable_charges": [0, -1], "transition_levels": [{"charges": "0/-1", "above_valence_band_eV": null, "below_conduction_band_eV": null}]}, "structure": {"cell": {"a": 6.015}, "sites": [["Ag", "3c", 0, 0.5, 0.5], ["Ta", "1b", 0.5, 0.5, 0.5], ["S", "4e", 0.2762, 0.2762, 0.2762]], "relaxed_in": "r²SCAN+rVV10", "starting_structure": "a calculated one, made by putting other elements into a structure from the Materials Project or the Crystallography Open Database and relaxing it with the learned potential PET-OMat"}, "ground_state": {"method": "r²SCAN+rVV10", "program": "our DFT code", "energy_above_hull_meV_per_atom": 34, "magnetic_order": "none"}, "notes_on_the_results": {"notes": ["VASP then ran HSE06 on three of the defect's structures and on the perfect cell, with the atoms held. Those are the states that were stable in r²SCAN or might become so, with any other spin that lay lowest in PBEsol but that neither of the two could hold, and the hybrid hasn't tested any other charge. The valence-band top is the perfect cell's highest level, moved by r²SCAN's step from its k-point to the true top, and the gap of 2.8 eV is HSE06's by our DFT code. These values leave out spin–orbit coupling, which narrows the ground state's gap by 0.05 eV.", "A carrier that is widely spread in r²SCAN isn't shown to be localised in the hybrid. In so small a cell its exchange with itself and the size correction then make its level too deep, so that isn't settled. In our tests such acceptors came out 0.15 to 0.35 eV deeper than measured.", "As the Fermi level rises through the gap, the defect's charge goes from 0 to −1. (0/−1) isn't settled, and came out 0.58 eV above the valence-band top and 2.20 eV below the conduction-band bottom. No positive state was found to be stable in the gap (though the crossing (+1/0) lies only 0.10 eV inside the valence band).", "Counting from the valence-band top, the study from r²SCAN+rVV10's energies, in the same gap, has (+1/0) at 0.17 eV; (0/−1) at 0.40 eV. Not all of that study's levels are settled.", "At a charge of −1, it has 4 S at 2.32 Å, where Ta had 4 S at 2.33 Å. At a charge of 0, with one unpaired electron, it has 4 S at 2.31 Å, where Ta had 4 S at 2.33 Å.", "HSE06 often makes so wide a gap too narrow, by a few tenths of an eV or, in the widest, by over 2 eV, so levels may lie further from one edge or both than is given, and one just inside the true gap may be missed."], "on_the_method": {"known_error": "Only two deep acceptors' levels were checked, which were 0.06 and 0.13 eV deeper than measured."}}, "run_times": {"this_property": ["Our DFT code, r²SCAN single point, 2 runs (8 atoms): 7 s (54 k-points) and 8 s (256 k-points) on 4 vCPUs (AMD EPYC).", "Our DFT code, r²SCAN single point with band energies, 3 runs (8 atoms, 54 k-points): from 7 s (bands at 6 k-points) to 11 s (bands at 4 k-points) on 4 vCPUs, summing to 26 s.", "Our DFT code, HSE06 single point with band energies (8 atoms, 54 k-points, bands at 2 k-points): 42 s on 16 vCPUs (AMD EPYC).", "Our DFT code, r²SCAN single point with band energies (8 atoms, 5×5×5 k-mesh, bands at 4 k-points): 6 s on 4 vCPUs (AMD EPYC).", "Our DFT code, r²SCAN DFPT Γ-point phonons, permittivity and Born charges with their ground state (8 atoms, 5×5×5 k-mesh, further k-points of its own for the field's response): 24 s on 16 vCPUs (AMD EPYC).", "pydefect, finite-size charge corrections, 21 runs: 2 to 4 s each on 4 vCPUs, summing to 58 s.", "Its runs, timed or not, include those on the perfect crystal, and the semilocal search for the defect's structures."]}}